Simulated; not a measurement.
{"formula": "LaAuO2", "space_group": "P6_3/mmc", "property": "refractive index and optical absorption", "method": {"name": "r²SCAN with spin–orbit coupling, by independent particles, with the shift that would give HSE06's gap without the coupling, and without excitons, local fields or phonons", "program": "dft", "known_error": "In our tests it missed 15 measured gaps of compounds of Tl, Pb or Bi by 0.4 eV on average, mostly too low, and eight refractive indices were 4% too high."}, "notes": ["Each transition is smeared by 0.1 eV, which limits how well an onset is placed.", "r²SCAN misplaces the f levels of La, so the transitions from or to them are unreliable.", "The onsets share the error of HSE06's gap. In our tests on 150 semiconductors to which it gave 1 to 4 eV, HSE06 missed the measured gap by 0.3 eV on average, and was up to about 1 eV too narrow in ionic ones.", "The remaining notes are on the crystal's structure and ground state.", "In our tests on compounds of Rh, Ir, Pd, Pt or Au with oxygen or a halogen, the gap in r²SCAN was typically 30 to 50% narrower than HSE06's, which may itself be too wide.", "With spin–orbit coupling a gap in r²SCAN is usually too narrow, so it needn't be nearer the real one than the gap without."], "values": {"refractive_index_at_long_wavelengths": 2.16, "electronic_permittivity": 4.67, "refractive_index_at_589_nm": 2.25, "refractive_index_at_589_nm_by_polarisation": {"across c": 2.28, "along c": 2.19}, "birefringence_at_long_wavelengths": 0.064, "birefringence_at_589_nm": 0.098, "abbe_number": 16, "onset_of_direct_absorption_at_1_per_μm_eV": 3.63, "onset_above_band_gap_eV": 0.16, "onset_of_direct_absorption_at_10_per_μm_eV": 3.86, "direct_absorption_at_589_nm_per_μm": 0, "efficiency_of_an_ideal_solar_cell_0.5_μm_thick_by_direct_absorption_percent": 0.7}, "structure": {"cell": {"a": 3.882, "c": 11.889}, "sites": [["La", "2a", 0, 0, 0], ["Au", "2c", "1/3", "2/3", 0.25], ["O", "4f", "1/3", "2/3", 0.0817]], "relaxed_in": "r²SCAN", "starting_structure": "a calculated one from the Materials Project"}, "ground_state": {"method": "r²SCAN", "program": "dft", "energy_above_hull_meV_per_atom": 62, "magnetic_order": "none"}, "notes_on_the_results": {"notes": ["Every transition is moved up by 0.88 eV, which without the coupling would make the least direct gap 3.84 eV, as in HSE06. The coupling narrows r²SCAN's least direct gap by 0.21 eV, to 2.74 eV, which the shift makes 3.63 eV. It narrows r²SCAN's band gap by 0.28 eV, and the same change turns the 3.74 eV in HSE06 into 3.46 eV.", "The polarisations' onsets lie close together: their spread, from where one reaches 1 per μm to where all do, is 0.01 eV.", "Up to 11 eV, the mean ε₂, smoothed by 0.1 eV, has peaks of 4.9 at 4.6 eV and 4.8 at 8.5 eV.", "Without the coupling, by the same functional and shift, absorption would reach 1 per μm at 3.95 eV, which is 0.21 eV above its band gap of 3.74 eV; the spread between polarisations would be 0.24 eV; the index at 589 nm would be 2.22; the Abbe number would be 18.6; a film's efficiency would be 0.1%."]}, "run_times": {"this_property": ["r²SCAN single point (8 atoms, 72 k-points): 6 s on 4 vCPUs (AMD EPYC).", "HSE06 single point with band energies (8 atoms, 72 k-points, bands at 1 k-point): 10 s on 16 vCPUs (AMD EPYC).", "r²SCAN+SOC single point with band energies (8 atoms, 72 k-points, with a search for the band edges over many further k-points): 9 s on 16 vCPUs (AMD EPYC).", "r²SCAN+SOC single point with independent-particle optics (8 atoms, 147 k-points, 31,752-point k-mesh for the optics, 194 bands): 13 min on 16 vCPUs (AMD EPYC).", "r²SCAN single point with independent-particle optics (8 atoms, 147 k-points, 31,752-point k-mesh for the optics, 97 bands): 1.7 min on 16 vCPUs (AMD EPYC).", "r²SCAN single point with independent-particle optics (8 atoms, 147 k-points, 97 bands, k·p interpolation between the k-points): 38 s on 4 vCPUs (AMD EPYC).", "Together these used 4.0 vCPU-hours."]}}